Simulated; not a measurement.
{"formula": "Tl4Nd3BiS8", "space_group": "R-3m", "property": "relaxed structure and formation energy", "method": {"name": "r²SCAN+rVV10", "program": "Our DFT code, and our DFT code for spin–orbit coupling"}, "notes": ["A learned potential took the relaxation's first steps, and DFT finished it. No distortion of lower symmetry was looked for, except any that an order of spins or orbitals brings, so the crystal may be unstable against one.", "The values with spin–orbit coupling rest on a further run, with no atom moved. All the others leave it out. In our tests on four compounds of Pb, formation energies lay 0.12 eV per atom below measured enthalpies on average without the coupling, and 0.03 below with it.", "The hull is built from a list of measured and predicted phases of these elements, in the same method. Most of those were relaxed by a learned potential and then loosely by DFT, which in a few left the potential's cell as it was.", "A label such as Tl1 counts that element's sites, in the structure's order.", "Our list of phases has no other structure of this formula, so none was compared.", "Nd is calculated as trivalent, with its 4f electrons held in the core, so their moment and levels are left out. Its PAW file is pslibrary's, regenerated with an added f projector that was set by agreement with VASP.", "Without spin–orbit coupling, the gap in r²SCAN+rVV10 of a compound of Pb, Bi or Po can be far wider than the real one, as it is in PbTe and Bi₂Te₃.", "With spin–orbit coupling a gap in r²SCAN+rVV10 is usually too narrow, so it needn't be nearer the real one than the gap without."], "caution": "Some of these results are doubtful; see the notes after them.", "values": {"formation_energy_eV_per_atom": -1.385, "energy_above_hull_meV_per_atom": 2, "band_gap_eV": 1.33, "density_g_per_cm3": 6.49, "volume_Å3_per_atom": 27.43, "magnetic_order_without_4f_moments": "none", "formation_energy_with_spin_orbit_eV_per_atom": -1.326, "band_gap_with_spin_orbit_eV": 0.55, "dimensions_of_bonding": 3, "is_polar": false, "nearest_neighbours_Å": {"Bi–S": 2.84, "Nd–S": 2.84, "Tl–S": 3.22}, "neighbours": {"Tl1": "6 S at 3.22 Å [TlS₆ octahedron, angles 80 to 100°]", "Tl2": "6 S at 3.22 Å [TlS₆ octahedron, angles 80 to 100°]", "Nd": "6 S (2 at 2.84 and 4 at 2.85 Å) [NdS₆ octahedron, angles 87 to 93°]", "Bi": "6 S at 2.84 Å [BiS₆ octahedron, angles 87 to 93°]", "S1": "3 Nd at 2.84 Å and 3 Tl at 3.22 Å", "S2": "1 Bi at 2.84 Å, 2 Nd at 2.85 Å and 3 Tl at 3.22 Å"}, "lowest_mixture_of_other_formulas": [{"formula": "TlNdS2", "space_group": "R-3m", "share_of_atoms": 0.5, "formation_energy_eV_per_atom": -1.681, "structure_is_from": "the Materials Project"}, {"formula": "Tl4Bi2S5", "space_group": "Pnma", "share_of_atoms": 0.344, "formation_energy_eV_per_atom": -0.49, "structure_is_from": "the Materials Project"}, {"formula": "Nd2S3", "space_group": "Pnma", "share_of_atoms": 0.156, "formation_energy_eV_per_atom": -2.419, "structure_is_from": "the Materials Project"}], "energy_above_that_mixture_meV_per_atom": 2}, "structure": {"cell": {"a": 8.269, "c": 22.237}, "sites": [["Tl", "3a", 0, 0, 0], ["Tl", "9e", 0.5, 0, 0], ["Nd", "9d", 0.5, 0, 0.5], ["Bi", "3b", 0, 0, 0.5], ["S", "6c", 0, 0, 0.2359], ["S", "18h", 0.167, 0.833, 0.0972]], "relaxed_in": "r²SCAN+rVV10", "before_relaxation": {"source": "a calculated one from the Alexandria database", "space_group": "R-3m", "cell": {"a": 8.353, "c": 22.462}, "sites": [["Tl", "3a", 0, 0, 0], ["Tl", "9e", 0.5, 0, 0], ["Nd", "9d", 0.5, 0, 0.5], ["Bi", "3b", 0, 0, 0.5], ["S", "6c", 0, 0, 0.2348], ["S", "18h", 0.1666, 0.8334, 0.0981]]}}, "notes_on_the_results": {"notes": ["Through its 6 S, Tl1 shares edges with 6 Tl and 6 Nd, and corners with 6 Bi. Through its 6 S, Tl2 shares edges with 6 Tl, 4 Nd and 2 Bi, and corners with 6 Nd. Through its 6 S, Nd shares edges with 6 Tl, 4 Nd and 2 Bi, and corners with 6 Tl. Through its 6 S, Bi shares edges with 6 Tl and 6 Nd, and corners with 6 Tl.", "The formation energy is relative to hcp Tl, double hcp Nd, rhombohedral Bi and orthorhombic S₈.", "Formation energies here have false steps from one lanthanide to the next. The energy above the hull mostly cancels these steps. These calculations overstate the lanthanides' contraction. In our r²SCAN tests against measured cells, insulators' volumes were typically 2% too large with Pr or Nd and 1 to 2% too small with Dy to Tm, against 0.5% too large with Y, La or Lu.", "No moments survive from a start with parallel spins.", "Whether the band gap is direct is left open, since the calculated cell is nearly 4 copies of a smaller one, whose bands it folds together.", "The earlier builds can't add it with PAW files that hold 4f electrons in the core. The two runs' gaps are 0.56 eV with the coupling and 1.35 eV without it, and the gap that is given adds that change to the ground state's own."], "on_the_method": {"known_error": "On compounds with a large volume per atom in our tests, it missed measured formation enthalpies by 0.06 eV per atom and volumes by 1.7% on average. Its competing phases and elements may have used any of our builds. Put on one zero, their energies agreed within 0.13 meV per atom in nine of ten, but about one magnetic run in fifty ended in another state."}}, "run_times": {"relaxation_and_ground_state": ["The learned potential PET-OMat, first guess at the structure, which DFT may not use (16 atoms): 11 s on 4 vCPUs (AMD EPYC).", "Our DFT code, r²SCAN+rVV10 single point (16 atoms, 25 k-points, spin-polarised): 26 s on 4 vCPUs (Intel Xeon).", "Our DFT code, r²SCAN+rVV10 relaxation, 2 runs (16 atoms): 8 s (108 k-points, 2 steps) and 11 s (25 k-points, 5 steps) on 16 vCPUs (Intel Xeon).", "Our DFT code, r²SCAN+rVV10 single point with band energies (16 atoms, 25 k-points, bands at 36 k-points): 12 s on 16 vCPUs (Intel Xeon).", "Our DFT code, r²SCAN+rVV10 single point with band energies (16 atoms, 25 k-points, bands at 14 k-points): 22 s on 4 vCPUs (Intel Xeon).", "Our DFT code, r²SCAN+rVV10 single point with band energies (16 atoms, 16 k-points, bands at 9 k-points): 62 s on 4 vCPUs (Intel Xeon).", "Our DFT code, r²SCAN+rVV10+SOC single point with band energies (16 atoms, 16 k-points, bands at 9 k-points, with a search for the band edges over many further k-points): 2.8 min on 4 vCPUs (Intel Xeon).", "Together these used 27 vCPU-minutes."]}}